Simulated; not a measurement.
{"material": "ScIn₃ on GaP(110)", "family": "metallic compounds on III–V and II–VI semiconductors", "design": {"semiconductor": "GaP", "face": "(110)", "contact": "ScIn3"}, "name": "ScIn₃ on GaP(110)", "semiconductor": "GaP", "semiconductor_face": "(110)", "contact": "ScIn3", "contact_structure": "relaxed from COD 1539387", "contact_space_group": "Pm-3m", "spin": "none, so any magnetic order is left out", "terminating_element": null, "segregated_element": null, "method": "Periodic cells of alternating semiconductor and contact, each with two interfaces and its own orientation of the contact, which takes the strain. The learned potential PET-MAD chose each cell's endings and arrangement. Our DFT code then relaxed all but the semiconductor's middle in r²SCAN (PAW, 480 eV). A barrier joins r²SCAN's Fermi level to the bulk's HSE06 band edges through the electrostatic potential in that middle, with spin–orbit coupling in the valence edge. It and the interface energy are means of the cell's two interfaces. The interface energy is against the bulk semiconductor and the strained contact, whose strain energy is the learned potential's, at the chemical potentials given, which are in the middle of any range that is left free, and against the pure element for any added atoms. That with no reservoir has each cell at the potentials that favour it least, of those that the two crystals allow. A relaxation has settled once its forces are under 0.12 eV/Å and the next step promises under 0.03 eV, or once they are under 0.35 eV/Å and two steps have gained under 0.03 eV.", "check_against_measurements": {"summary": "This method failed its comparison with measurements on such contacts. Against 47 published barriers of cleanly laid contacts on III–V crystals, nearly all pure metals and two on an antimony-covered face, it was 0.30 eV off (root mean square), and 0.19 eV too low on average. The difference between two contacts on one crystal was 0.22 eV off, which is worse than the 0.17 eV of predicting none, though the difference between two semiconductors under one metal did beat that. These compounds, the ordered alloys and interface energies are unchecked. So these values are this method's, and aren't known to be a real contact's.", "properties": {}}, "notes": ["with one cell, the barrier is that of the arrangement found, and another search could give a different one", "every interface is clean and at 0 K; the search lets the outer 3 to 4 Å of each crystal mix, which for a reactive metal can take up most or all of the contact, as that may be only 11 Å thick", "the search is short and can miss the lowest arrangement, and the barriers have no image lowering or band bending", "the k-mesh is shifted to leave out the zone's centre, so states at a band's very edge aren't sampled; a negative barrier means that the Fermi level lies in the band, and its size is rough", "VASP supplied the band edges' small steps from the k-mesh to the true extrema, and the spin–orbit shift"], "caution": "Some of these results are doubtful; see the notes after them.", "electron_barrier_eV": 1.21, "hole_barrier_eV": 1.03, "hse06_band_gap_eV": 2.23, "interface_energy_J_per_m2": 0.48, "interface_energy_with_no_reservoir_J_per_m2": 1.05, "values_are": "means over the cells", "cells_without_a_result": 0, "barrier_standard_error_eV": 0.14, "barrier_standard_error_is": "from the 0.14 eV by which such a contact's cells usually scatter", "chemical_potentials_against_the_elements_eV": {"Ga": -0.53, "P": -0.53, "Sc": -0.81, "In": -0.27}, "cells": [{"contact_face": "(110)", "contact_strains_percent": [-0.9, -0.9], "area_angstrom2": 84.0, "formula": "Ga48In39P53Sc17", "electron_barrier_eV": 1.21, "hole_barrier_eV": 1.03, "interface_energy_J_per_m2": 0.48, "rough_electron_barriers_at_the_semiconductors_upper_and_lower_faces_from_the_field_in_its_middle_eV": [1.32, 1.09], "k_mesh": [4, 4, 1], "largest_force_eV_per_angstrom": 0.072, "relaxation_settled": true, "thickest_mixed_layer_angstrom": 0.9, "contact_atoms": 56, "contact_atoms_over_3.6_angstrom_from_the_semiconductors": 38, "structure_from_the_learned_potential": {"lattice_angstrom": [[7.707, 0.0, 0.0], [0.0, 10.9, 0.0], [-1.823, 2.836, 40.01]], "species": ["In", "In", "Sc", "Sc", "In", "Sc", "In", "In", "In", "In", "In", "In", "In", "Sc", "Sc", "In", "P", "Sc", "Sc", "In", "P", "Ga", "P", "Ga", "P", "P", "P", "P", "P", "P", "Ga", "Ga", "Ga", "Ga", "Ga", "Ga", "Ga", "Ga", "P", "P", "P", "P", "Ga", "P", "Ga", "P", "Ga", "P", "Ga", "P", "Ga", "P", "Ga", "P", "Ga", "P", "Ga", "P", "Ga", "P", "Ga", "P", "Ga", "P", "Ga", "P", "Ga", "P", "Ga", "P", "Ga", "P", "Ga", "P", "Ga", "P", "Ga", "P", "Ga", "P", "Ga", "P", "Ga", "P", "Ga", "P", "Ga", "P", "Ga", "P", "Ga", "P", "Ga", "P", "Ga", "P", "Ga", "P", "P", "P", "P", "P", "Ga", "Ga", "Ga", "Ga", "Ga", "Ga", "P", "Ga", "Ga", "P", "P", "P", "P", "P", "Ga", "Ga", "P", "Sc", "P", "Sc", "In", "In", "Sc", "In", "Sc", "In", "In", "In", "In", "In", "In", "Sc", "Sc", "In", "Sc", "In", "In", "In", "In", "In", "In", "In", "In", "Sc", "Sc", "Sc", "In", "In", "In", "In", "In", "In", "In", "In", "In"], "cartesian_positions_angstrom": [[1.357, 0.7, -16.888], [4.016, 7.863, -16.851], [4.049, 2.539, -16.964], [6.552, 9.725, -16.953], [6.625, 4.32, -16.7], [1.461, 6.034, -16.749], [3.96, 10.79, -15.562], [1.391, 8.776, -15.362], [6.513, 1.817, -15.116], [6.552, 6.998, -15.059], [1.588, 3.232, -15.063], [4.04, 5.083, -14.916], [6.397, 10.046, -13.951], [3.942, 8.195, -13.79], [1.425, 0.353, -13.787], [1.33, 6.089, -13.542], [3.94, 0.341, -12.828], [5.69, 5.733, -12.263], [5.846, 2.295, -12.05], [1.928, 2.556, -11.941], [7.706, 4.319, -11.777], [1.837, 8.105, -11.666], [3.982, 4.037, -11.664], [5.876, 8.395, -11.632], [0.136, 9.782, -11.634], [3.792, 9.582, -11.4], [5.801, 6.853, -9.717], [5.79, 1.362, -9.655], [1.947, 6.845, -9.649], [1.923, 1.403, -9.586], [3.837, 5.407, -9.696], [0.044, 5.45, -9.683], [0.016, 10.938, -9.553], [3.838, 10.967, -9.444], [5.794, 2.728, -7.734], [1.93, 8.145, -7.682], [1.935, 2.768, -7.695], [5.785, 8.179, -7.692], [7.705, 4.109, -7.741], [3.878, 4.108, -7.728], [0.012, 9.507, -7.7], [3.849, 9.507, -7.636], [0.001, 0.003, -5.776], [5.785, 6.8, -5.787], [0.0, 5.44, -5.785], [5.788, 1.375, -5.793], [3.861, 0.02, -5.748], [1.927, 6.791, -5.769], [3.86, 5.448, -5.779], [1.928, 1.374, -5.787], [1.927, 2.725, -3.854], [0.0, 9.538, -3.854], [1.927, 8.175, -3.854], [0.0, 4.088, -3.854], [5.781, 2.725, -3.854], [3.854, 9.538, -3.854], [5.781, 8.175, -3.854], [3.854, 4.088, -3.854], [3.854, 5.45, -1.927], [1.927, 1.362, -1.927], [3.854, 0.0, -1.927], [1.927, 6.812, -1.927], [0.0, 5.45, -1.927], [5.781, 1.362, -1.927], [0.0, 0.0, -1.927], [5.781, 6.812, -1.927], [5.781, 8.175, 0.0], [3.854, 4.088, 0.0], [5.781, 2.725, 0.0], [3.854, 9.538, 0.0], [1.927, 8.175, 0.0], [0.0, 4.088, 0.0], [1.927, 2.725, 0.0], [0.0, 9.538, 0.0], [0.0, 0.0, 1.927], [5.781, 6.812, 1.927], [0.0, 5.45, 1.927], [5.781, 1.362, 1.927], [3.854, 0.0, 1.927], [1.927, 6.812, 1.927], [3.854, 5.45, 1.927], [1.927, 1.362, 1.927], [1.927, 2.725, 3.854], [0.0, 9.538, 3.854], [1.927, 8.175, 3.854], [0.0, 4.088, 3.854], [5.781, 2.725, 3.854], [3.854, 9.538, 3.854], [5.781, 8.175, 3.854], [3.854, 4.088, 3.854], [3.859, 5.471, 5.752], [1.918, 1.341, 5.78], [3.848, -0.021, 5.803], [1.926, 6.818, 5.77], [-0.004, 5.471, 5.757], [5.777, 1.334, 5.754], [-0.008, -0.026, 5.805], [5.779, 6.834, 5.814], [3.868, 4.064, 7.626], [-0.006, 4.085, 7.652], [3.83, 9.526, 7.763], [7.7, 9.526, 7.771], [5.794, 2.71, 7.646], [1.929, 2.737, 7.681], [1.907, 8.162, 7.704], [5.762, 8.184, 7.776], [3.779, 5.434, 9.502], [7.689, 5.495, 9.519], [5.808, 1.308, 9.527], [3.845, 10.921, 9.684], [0.074, 10.9, 9.714], [1.942, 1.418, 9.62], [1.901, 6.832, 9.634], [5.728, 6.836, 9.776], [3.745, 4.059, 11.433], [7.66, 4.082, 11.441], [5.723, 2.66, 11.382], [1.904, 2.506, 11.761], [0.308, 9.983, 11.881], [2.14, 8.217, 11.822], [3.926, 10.055, 11.891], [5.635, 5.614, 12.105], [6.01, 8.533, 12.521], [2.459, 5.581, 13.499], [2.081, 10.979, 13.559], [4.913, 1.479, 13.614], [7.516, 3.36, 13.857], [7.243, 6.452, 14.811], [2.095, 8.18, 15.01], [4.892, 4.465, 15.054], [2.392, 2.689, 15.084], [4.79, 9.75, 15.256], [7.333, 0.604, 15.21], [2.187, 5.315, 16.724], [4.8, 1.689, 16.775], [4.735, 7.1, 16.631], [7.319, 8.914, 16.889], [2.226, 10.767, 16.76], [7.358, 3.532, 16.825], [7.309, 6.233, 18.323], [2.226, 2.591, 18.306], [4.775, 9.834, 18.407], [2.222, 8.03, 18.302], [4.766, 4.433, 18.324], [7.35, 0.789, 18.358], [4.76, 7.127, 19.966], [7.324, 3.526, 19.962], [2.209, 10.725, 19.951], [7.351, 8.939, 20.014], [2.182, 5.345, 19.911], [4.786, 1.673, 19.936], [4.749, 4.443, 21.565], [7.347, 0.757, 21.552], [2.228, 8.04, 21.631], [7.319, 6.246, 21.592], [2.186, 2.58, 21.404], [4.779, 9.819, 21.624]]}, "structure_relaxed_in_r2scan": {"lattice_angstrom": [[7.707, 0.0, 0.0], [0.0, 10.9, 0.0], [-1.848, 2.844, 40.078]], "species": ["In", "In", "Sc", "Sc", "In", "Sc", "In", "In", "In", "In", "In", "In", "In", "Sc", "Sc", "In", "P", "Sc", "Sc", "In", "P", "Ga", "P", "Ga", "P", "P", "P", "P", "P", "P", "Ga", "Ga", "Ga", "Ga", "Ga", "Ga", "Ga", "Ga", "P", "P", "P", "P", "Ga", "P", "Ga", "P", "Ga", "P", "Ga", "P", "Ga", "P", "Ga", "P", "Ga", "P", "Ga", "P", "Ga", "P", "Ga", "P", "Ga", "P", "Ga", "P", "Ga", "P", "Ga", "P", "Ga", "P", "Ga", "P", "Ga", "P", "Ga", "P", "Ga", "P", "Ga", "P", "Ga", "P", "Ga", "P", "Ga", "P", "Ga", "P", "Ga", "P", "Ga", "P", "Ga", "P", "Ga", "P", "P", "P", "P", "P", "Ga", "Ga", "Ga", "Ga", "Ga", "Ga", "P", "Ga", "Ga", "P", "P", "P", "P", "P", "Ga", "Ga", "P", "Sc", "P", "Sc", "In", "In", "Sc", "In", "Sc", "In", "In", "In", "In", "In", "In", "Sc", "Sc", "In", "Sc", "In", "In", "In", "In", "In", "In", "In", "In", "Sc", "Sc", "Sc", "In", "In", "In", "In", "In", "In", "In", "In", "In"], "cartesian_positions_angstrom": [[1.376, 0.71, -16.93], [4.04, 7.866, -16.886], [4.086, 2.537, -16.98], [6.559, 9.727, -16.979], [6.636, 4.303, -16.736], [1.485, 6.068, -16.836], [4.0, 10.804, -15.58], [1.403, 8.779, -15.385], [6.539, 1.814, -15.095], [6.57, 6.982, -15.104], [1.593, 3.271, -15.131], [4.039, 5.094, -14.91], [6.459, 9.967, -13.973], [3.936, 8.222, -13.843], [1.453, 0.393, -13.86], [1.296, 6.094, -13.549], [3.926, 0.281, -12.829], [5.709, 5.755, -12.327], [5.816, 2.316, -12.065], [1.929, 2.529, -11.941], [7.7, 4.294, -11.785], [1.815, 8.093, -11.677], [3.979, 4.068, -11.664], [5.784, 8.398, -11.598], [0.086, 9.746, -11.616], [3.74, 9.581, -11.351], [5.785, 6.848, -9.701], [5.782, 1.363, -9.653], [1.937, 6.819, -9.66], [1.915, 1.416, -9.576], [3.844, 5.409, -9.695], [0.019, 5.445, -9.695], [0.017, 10.944, -9.569], [3.82, 10.981, -9.43], [5.788, 2.73, -7.74], [1.926, 8.137, -7.701], [1.929, 2.769, -7.692], [5.788, 8.183, -7.7], [7.698, 4.112, -7.74], [3.874, 4.11, -7.723], [0.015, 9.512, -7.706], [3.845, 9.503, -7.636], [0.002, -0.001, -5.782], [5.784, 6.808, -5.784], [-0.004, 5.445, -5.788], [5.787, 1.374, -5.795], [3.857, 0.016, -5.752], [1.926, 6.796, -5.77], [3.861, 5.451, -5.782], [1.926, 1.375, -5.779], [1.927, 2.725, -3.854], [0.0, 9.538, -3.854], [1.927, 8.175, -3.854], [0.0, 4.088, -3.854], [5.781, 2.725, -3.854], [3.854, 9.538, -3.854], [5.781, 8.175, -3.854], [3.854, 4.088, -3.854], [3.854, 5.45, -1.927], [1.927, 1.362, -1.927], [3.854, 0.0, -1.927], [1.927, 6.812, -1.927], [0.0, 5.45, -1.927], [5.781, 1.362, -1.927], [0.0, 0.0, -1.927], [5.781, 6.812, -1.927], [5.781, 8.175, 0.0], [3.854, 4.088, 0.0], [5.781, 2.725, 0.0], [3.854, 9.538, 0.0], [1.927, 8.175, 0.0], [0.0, 4.088, 0.0], [1.927, 2.725, 0.0], [0.0, 9.538, 0.0], [0.0, 0.0, 1.927], [5.781, 6.812, 1.927], [0.0, 5.45, 1.927], [5.781, 1.362, 1.927], [3.854, 0.0, 1.927], [1.927, 6.812, 1.927], [3.854, 5.45, 1.927], [1.927, 1.362, 1.927], [1.927, 2.725, 3.854], [0.0, 9.538, 3.854], [1.927, 8.175, 3.854], [0.0, 4.088, 3.854], [5.781, 2.725, 3.854], [3.854, 9.538, 3.854], [5.781, 8.175, 3.854], [3.854, 4.088, 3.854], [3.86, 5.469, 5.759], [1.919, 1.35, 5.776], [3.848, -0.017, 5.807], [1.929, 6.82, 5.773], [-0.004, 5.472, 5.762], [5.778, 1.342, 5.757], [-0.006, -0.022, 5.808], [5.78, 6.835, 5.806], [3.87, 4.075, 7.641], [-0.005, 4.097, 7.662], [3.834, 9.527, 7.762], [7.705, 9.529, 7.766], [5.798, 2.718, 7.659], [1.928, 2.741, 7.684], [1.909, 8.163, 7.716], [5.769, 8.186, 7.77], [3.776, 5.442, 9.527], [7.683, 5.499, 9.541], [5.821, 1.312, 9.53], [3.848, 10.943, 9.672], [0.079, 10.887, 9.721], [1.935, 1.411, 9.594], [1.9, 6.838, 9.653], [5.725, 6.853, 9.776], [3.734, 4.03, 11.42], [7.666, 4.065, 11.439], [5.73, 2.647, 11.404], [1.894, 2.429, 11.759], [0.326, 9.94, 11.869], [2.208, 8.225, 11.848], [3.95, 10.112, 11.897], [5.637, 5.573, 12.08], [5.991, 8.51, 12.462], [2.53, 5.594, 13.486], [2.077, 10.98, 13.611], [4.923, 1.478, 13.615], [7.482, 3.359, 13.867], [7.236, 6.473, 14.785], [2.09, 8.193, 15.01], [4.872, 4.441, 15.054], [2.352, 2.71, 15.085], [4.804, 9.723, 15.236], [7.341, 0.611, 15.206], [2.179, 5.335, 16.748], [4.75, 1.68, 16.725], [4.743, 7.094, 16.646], [7.314, 8.921, 16.927], [2.216, 10.751, 16.795], [7.352, 3.556, 16.828], [7.33, 6.226, 18.345], [2.213, 2.612, 18.319], [4.764, 9.835, 18.386], [2.217, 8.045, 18.318], [4.767, 4.424, 18.339], [7.345, 0.803, 18.334], [4.765, 7.134, 19.967], [7.324, 3.514, 19.992], [2.212, 10.737, 20.0], [7.343, 8.941, 20.032], [2.192, 5.35, 19.928], [4.776, 1.661, 19.931], [4.751, 4.448, 21.594], [7.349, 0.796, 21.592], [2.235, 8.047, 21.65], [7.336, 6.244, 21.63], [2.192, 2.6, 21.45], [4.78, 9.819, 21.634]]}}], "notes_on_the_results": {"notes": ["in cell 1 the two interfaces together are rich in the semiconductor's anions, as the search could choose among a face's endings and add atoms; a real contact with fewer to draw on could have another barrier", "the search could add or remove atoms at the chemical potentials given, as if from a reservoir, and the interface energy includes what that gained; had the two crystals been their only source, with pure elements left over, the same cells would give 1.05 J/m², or less if those elements reacted in turn"]}, "run_times": ["structure search with the learned potential PET-MAD, 2 runs (116 to 157 atoms): 410 to 724 s each on 16 vCPUs (AMD EPYC, Intel Xeon).", "r²SCAN relaxation in our DFT code (157 atoms): 105 s on 16 vCPUs (AMD EPYC).", "r²SCAN single point in our DFT code (157 atoms): 459 s on 60 vCPUs (AMD EPYC)."]}